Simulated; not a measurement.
{"step": "SiH4* → SiH3* + H*", "covered_by": "Br*, 10 in the cell, or 7.4 a nm²", "face": "Mo₃Si(110)", "about": "Part of a network of reactions for the thermal atomic layer deposition of Mo3Si on itself. The slab was cut from the crystal at rev-vdW-DF2's lattice (a = 4.891 Å), and is 6.7 Å thick, with its lowest 44% of atoms held and Si outermost. In rev-vdW-DF2 it had the lowest surface energy of 15 endings of 5 low-index faces that aren't polar, each in its smallest cell, at chemical potentials midway between those of the film's equilibria with its two neighbouring solids. In rev-vdW-DF2's tests of this slab with Cl, CO and an adatom, a finer k-mesh than the energies' moved an energy of adsorption by up to 0.008 eV (0.5%), a wider cell (where the site was the same) by 0.005 eV (0.3%), and more held layers by 0.05 eV (3.1%), where the percentages are of those energies' mean size.", "method": "Plane-wave PAW DFT in our DFT code. rev-vdW-DF2 made the structures and vibrations, from starts that learned potentials proposed, and r²SCAN+rVV10, optB88-vdW and RPBE are single points on those structures. optB88-vdW is close kin to rev-vdW-DF2, so their agreement shows little. RPBE has no dispersion, so it binds large fragments too weakly, to the slab and to each other. A star marks what is adsorbed. Energies are electronic, with no zero-point energy unless they say so. PET-MAD ran with D3 dispersion. The slab is Mo48Si24, with its lowest 32 atoms held, in a cell of 1.35 nm² by 22.5 Å, with a dipole correction. Its k-mesh is 2×2 shifted for structures and 3×3 shifted for energies, which are extrapolated from a Gaussian smearing of 0.2 eV. Each energy had a search for lower electronic states. rev-vdW-DF2's also tested for a magnet, and the other methods have spin only where it found one. In a bond or a structure the slab's atoms are marked (s) and the layer's (l), and z is from the slab's highest atom under the layer alone. Atoms count as bonded within 1.22 times the sum of their covalent radii plus 0.1 Å, and hollows of different stacking aren't told apart. Wavenumbers are with the slab held still, so by the reduced mass the stretch of a bond to one of its atoms is too low, by up to about half where that atom is much the lighter. The layer is held still too, so the stretch of a heavy atom's bond to one of its light atoms can be several times too low. The layer's copies are spectators, and whatever the equation names is added to them. Every structure has that same count, which stay whole on the slab but are arranged anew, and its energy is taken against the layer alone, as its own search arranged it, which needn't be the lowest way. What is added can squeeze the spectators into the rest of a small cell, which can cost more than on a wide face at this coverage. Only a metal atom that is added, bare or in a complex, may bond to spectators, and not if one of its ligands is their like. Any other bond to one counts as another species, and so as another step. Whether such a layer would form, or last at a process's temperature, isn't tested here. Each reactant and product is at its lowest found, in a cell of its own with the whole layer. But SiH4* was sought by landing the free molecule, so a lower form may lie behind a barrier. A path may pass through such a form, and the values still count from the given one.", "the_layer_alone_in_rev-vdW-DF2": {"copies_by_their_bonds": {"Br to 1 Mo and 1 Si": 6, "Br to 1 Mo": 2, "Br to 1 Si": 2}}, "search": "The learned potential PET-MAD began 18 scans and 40 guesses with the bonds half made, tried tops in 64 further arrangements of the spectators, and refined the lowest. DFT tried 3 of its lowest paths, and a lower one may exist. Moves between sites, of the spectators too, are taken to be faster than the step.", "known_errors": ["Against 15 barriers of small molecules on Ru, Rh, Ir and NiAl, derived from measurements (three are those of functionals that match molecular beams, one of them RPBE), the mean absolute error was 0.41 eV (46% of the mean size) in rev-vdW-DF2, 0.50 (55%) in r²SCAN+rVV10, 0.35 (39%) in optB88-vdW and 0.16 (18%) in RPBE. On average rev-vdW-DF2 put the 7 from the gas 0.56 eV (77%) too low, the 5 splittings on the surface 0.29 eV (31%) too low and the 3 recombinations 0.28 eV (22%) too high. In rev-vdW-DF2, 29 differences between them of over 0.2 eV (0.87 on average) were 58% off, and 86% had the right sign. So rev-vdW-DF2 missed our pass mark (0.2 eV and 25%, with differences under 50% off and 85% right in sign). RPBE met it. Trends between faces are barely tested. No measured case had a halogen, a precursor or a large ligand, or was on Mo or a silicide.", "That check is of clean faces. Among spectators only two values were checked, water's binding among O on Ru and CO's barrier to burning among O on Rh (with 0.44 of a layer, against the measured 0.5), and the mean absolute error was 0.18 eV (20% of the mean size) in rev-vdW-DF2, 0.33 (37%) in r²SCAN+rVV10, 0.18 (21%) in optB88-vdW and 0.27 (30%) in RPBE. These are too few for a pass.", "A lower arrangement may exist. A fragment that is no step's reactant has seldom had such a start.", "Of 161 random states and tops on covered faces, a search twice as long from another seed found one lower by over 0.1 eV for 29 (18%), by 1.12 eV at most, and only a higher one for 25. It found one for 1 of the 2 that had none.", "In 14 random cases with no spin in the narrower cells, VASP's r²SCAN+rVV10 gave the saddles' heights over their two ends within 0.008 eV of this program's on average (1.0% of their mean size), and 0.04 eV at worst."], "outcome": "The top is a saddle that was converged on DFT's forces, with a negative curvature along its mode. DFT relaxations from its two sides gave the structures before and after it. Those could stop at 0.05 eV/Å, so either may be a shelf and no true minimum.", "top_above_the_reactants_eV": {"covered": {"rev-vdW-DF2": 0.68, "r²SCAN+rVV10": 0.64, "optB88-vdW": 0.86, "RPBE": 1.38, "range": "0.74 eV, 83% of their mean size (0.22 eV without RPBE)"}, "clean": {"rev-vdW-DF2": 0.2, "r²SCAN+rVV10": 0.23, "optB88-vdW": 0.21, "RPBE": 0.2}}, "top_above_the_free_molecule_eV": {"covered": {"rev-vdW-DF2": 0.5, "r²SCAN+rVV10": 0.45, "optB88-vdW": 0.61, "RPBE": 1.48, "range": "1.03 eV, 136% of their mean size (0.16 eV without RPBE)", "signs": "agree"}, "clean": {"rev-vdW-DF2": -1.19, "r²SCAN+rVV10": -1.29, "optB88-vdW": -1.05, "RPBE": -0.63}}, "top_above_the_products_eV": {"covered": {"rev-vdW-DF2": 0.35, "r²SCAN+rVV10": 0.39, "optB88-vdW": 0.3, "RPBE": 0.28, "range": "0.11 eV, 33% of their mean size (0.09 eV without RPBE)"}, "clean": {"rev-vdW-DF2": 0.07, "r²SCAN+rVV10": 0.17, "optB88-vdW": -0.04, "RPBE": -0.03}}, "reaction_energy_eV": {"covered": {"rev-vdW-DF2": 0.33, "r²SCAN+rVV10": 0.25, "optB88-vdW": 0.56, "RPBE": 1.1, "range": "0.85 eV, 152% of their mean size (0.31 eV without RPBE)", "signs": "agree"}, "clean": {"rev-vdW-DF2": 0.13, "r²SCAN+rVV10": 0.06, "optB88-vdW": 0.25, "RPBE": 0.23}}, "rise_of_the_top_from_the_clean_face_eV": {"rev-vdW-DF2": 1.69, "r²SCAN+rVV10": 1.74, "optB88-vdW": 1.66, "RPBE": 2.11, "range": "0.45 eV, 25% of their mean size (0.08 eV without RPBE)", "signs": "agree"}, "rates": {"about": "By transition-state theory, at kT/h over the highest in free energy of the top and the two sides, with no tunnelling, diffusion or count of equivalent paths. Where two fragments meet, a constant is per site, and is to be multiplied by both coverages. The adsorbate's atoms vibrate harmonically on a rigid slab, with imaginary modes and those under 50 cm⁻¹ raised to that, which understates the entropy of what is loosely bound. They leave out the layer's own vibrations and the entropy of its arrangements.", "°C": [200, 300, 400], "forward": {"rev-vdW-DF2_zero_point_change_to_the_top_eV": -0.05, "rev-vdW-DF2_prefactor_over_the_top_at_300_°C_per_s": "3.9e+10", "log10_rate_constant_per_s": {"rev-vdW-DF2": [3.8, 5.0, 5.8], "r²SCAN+rVV10": [4.3, 5.4, 6.1], "optB88-vdW": [1.9, 3.4, 4.5], "RPBE": [-3.6, -1.2, 0.6], "range": [7.9, 6.6, 5.5], "range_without_RPBE": [2.4, 2.0, 1.6]}}, "backward": {"rev-vdW-DF2_zero_point_change_to_the_top_eV": -0.03, "rev-vdW-DF2_prefactor_over_the_top_at_300_°C_per_s": "1.4e+13", "log10_rate_constant_per_s": {"rev-vdW-DF2": [9.7, 10.3, 10.8], "r²SCAN+rVV10": [9.2, 10.0, 10.5], "optB88-vdW": [10.2, 10.8, 11.2], "RPBE": [10.5, 11.0, 11.4], "range": [1.3, 1.0, 0.9], "range_without_RPBE": [1.0, 0.8, 0.7]}}, "from_the_gas": {"about": "Of an ideal gas that is trapped at every collision, and then either leaves or takes this step, on 15 sites a nm². It assumes a free way to where the path begins, which may be a ready hole in the layer, so the real chance may be orders of magnitude lower.", "collisions_per_site_and_s_at_10_Pa": [14000.0, 13000.0, 12000.0], "log10_chance_per_collision_if_the_way_in_is_free": {"rev-vdW-DF2": [-8.2, -7.2, -6.4], "r²SCAN+rVV10": [-7.7, -6.8, -6.1], "optB88-vdW": [-9.4, -8.2, -7.3], "RPBE": [-18.7, -15.8, -13.8], "range": [11.0, 9.0, 7.7], "range_without_RPBE": [1.7, 1.4, 1.2]}}}, "in_rev-vdW-DF2": {"apart": {"SiH4*": "it lies clear of the slab", "H*": "H to 2 Mo", "SiH3*": "Si to 1 Mo and 1 Si; H to 1 Mo"}, "along_the_path": {"before": {"eV_against_the_top_on_the_structures_mesh": -0.31, "parting_Si1–H3_Å": 1.57, "bonded": "Si to 1 Mo; H to 1 Mo"}, "top": {"eV_against_the_top_on_the_structures_mesh": 0.0, "parting_Si1–H3_Å": 2.2, "bonded": "Si to 1 Mo; H to 1 Mo"}, "after": {"eV_against_the_top_on_the_structures_mesh": -0.04, "parting_Si1–H3_Å": 2.54, "bonded": "Si to 1 Mo; H to 2 Mo"}}, "at_the_top": {"bonds_to_the_slab_Å": {"Si1–Mo(s)": [2.68], "H3–Mo(s)": [1.79]}, "own_bonds_Å": {"Si1–H2": 1.49, "Si1–H4": 1.5, "Si1–H5": 1.49}, "bader_charge_e": -0.28, "bader_charges_e": {"Si1": 1.97, "H2": -0.65, "H3": -0.32, "H4": -0.64, "H5": -0.64}, "work_function_eV": {"the_layer_alone": 5.41, "with_it": 5.41}, "wavenumbers_cm-1": "521i 142 149 224 320 403 496 559 834 894 952 1617 2095 2167 2179", "to_the_nearest_spectators_Å": ["H2–Br(l) 2.90", "H3–Br(l) 3.23", "Si1–Br(l) 3.37"], "structure_Å": "Si1 0.00 0.00 2.04; H2 1.40 -0.17 2.51; H3 -0.87 1.48 0.66; H4 -0.75 -1.27 2.31; H5 -0.58 1.08 2.89; Mo(s) -0.26 0.37 -0.60; Br(l) 4.08 0.55 1.67; Br(l) -1.75 4.40 1.72; Br(l) -3.26 0.84 2.22"}}, "notes": ["SiH4* is bound differently on the clean face (Si to 2 Mo and 2 Si; H to 1 Mo (×2)), so the two faces' values are of unlike states.", "Where a top lies below the reactants or the products, the barrier is only the rise to the higher of those."], "doubts": ["Some of these results are doubtful; see the notes after them."], "notes_on_the_results": {"doubts": ["In rev-vdW-DF2 1 of 5 starts of SiH3* didn't stay as they were. The lowest of those bonded to a spectator, or changed or pushed off one, 0.59 eV below the given state, which may be short-lived."]}, "run_times": ["a search for a fragment's layers with the learned potential PET-MAD (92 atoms): 2,892 s on 16 vCPUs (AMD EPYC).", "anneals by molecular dynamics, and relaxations with a learned potential, and not DFT (82 atoms): 86 s on one shared H100.", "relaxations with a learned potential, and not DFT (82 atoms): 2 s on one shared H100.", "rev-vdW-DF2 relaxation of a slab in our DFT code, 5 runs (82 atoms): 75 to 220 s each on 16 vCPUs (AMD EPYC, Intel Xeon).", "rev-vdW-DF2 single point on a slab in our DFT code, with a search for lower electronic states, 3 runs (82 to 87 atoms): 25 to 548 s each on 16 vCPUs (AMD EPYC, Intel Xeon).", "a search for a fragment's poses with the learned potential PET-MAD (77 atoms): 244 s on 16 vCPUs (AMD EPYC).", "a search for a step's saddles with the learned potential PET-MAD, 2 runs (77 to 87 atoms): 805 to 848 s each on 16 vCPUs (AMD EPYC).", "a search for a fragment's poses among spectators with the learned potential PET-MAD (87 atoms): 521 s on 16 vCPUs (AMD EPYC).", "rev-vdW-DF2 search for a saddle and its ends in our DFT code, with the learned potential PET-MAD choosing the steps (87 atoms): 721 s on 16 vCPUs (AMD EPYC).", "r²SCAN+rVV10 single point on a slab in our DFT code, with a search for lower electronic states, 2 runs (82 to 87 atoms): 131 to 207 s each on 16 vCPUs (AMD EPYC).", "optB88-vdW single point on a slab in our DFT code, with a search for lower electronic states, 2 runs (82 to 87 atoms): 46 to 69 s each on 16 vCPUs (AMD EPYC).", "RPBE single point on a slab in our DFT code, with a search for lower electronic states, 2 runs (82 to 87 atoms): 40 to 42 s each on 16 vCPUs (AMD EPYC).", "rev-vdW-DF2 force constants of an adsorbate by finite differences in our DFT code (87 atoms): 431 s on 16 vCPUs (AMD EPYC)."]}